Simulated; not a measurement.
{"formula": "BiGa2AlO6", "space_group": "C2/c", "property": "band gap under pressure", "method": {"name": "r²SCAN, from cells of slightly less and more volume with the shape and atoms relaxed, at 0 K", "program": "dft", "known_error": "In our tests of r²SCAN on nine mostly stiff crystals without moments, the gap's dE/d ln V was on average 1.0 eV from the measured one and its dE/dP 7 meV per GPa, though a soft crystal's error per GPa can be many times that."}, "notes": ["The slopes leave out spin–orbit coupling, which can change them.", "The remaining notes are on the crystal's structure and ground state.", "With spin–orbit coupling a gap in r²SCAN is usually too narrow, so it needn't be nearer the real one than the gap without."], "caution": "Some of these results are doubtful; see the notes after them.", "structure": {"cell": {"a": 11.132, "b": 8.834, "c": 6.272, "beta": 118.82}, "sites": [["Bi", "4e", 0, 0.2172, 0.25], ["Ga", "8f", 0.2034, 0.4414, 0.1716], ["Al", "4e", 0, 0.8258, 0.25], ["O", "8f", 0.0979, 0.2777, 0.0137], ["O", "8f", 0.112, 0.0778, 0.6749], ["O", "8f", 0.1553, 0.417, 0.4237]], "relaxed_in": "r²SCAN", "starting_structure": "a calculated one from the Alexandria database"}, "values": {"gap_slope_with_pressure_meV_per_GPa": -26.2, "gap_slope_with_log_volume_eV": 1.8, "least_direct_gap_slope_with_log_volume_eV": 1.8, "hydrostatic_bulk_modulus_GPa": 68.8}, "ground_state": {"method": "r²SCAN", "program": "dft", "energy_above_hull_meV_per_atom": 117, "band_gap_eV": 3.47, "band_gap_with_spin_orbit_eV": 3.13, "magnetic_order": "none"}, "notes_on_the_results": {"notes": ["With 2% less and more volume (steps of 0.02 in ln V), and the shape and atoms relaxed, the pressure changes by +1.50 and −1.26 GPa, which is a bulk modulus of 68.8 GPa. Each 1% of volume changes a by 0.48%, b by 0.46% and c by 0.21%, and the angles too.", "The r²SCAN gap changes by −37 meV when squeezed and by +35 meV when stretched, so dE/d ln V is 1.80 eV and dE/dP is −26.2 meV per GPa.", "The gap stays direct, so the least direct gap has nearly the same slope.", "Its elastic constants didn't settle whether the structure is mechanically stable, and these results are for it with its symmetry kept.", "The remaining notes are on the crystal's structure and ground state.", "Without spin–orbit coupling, a wide gap in r²SCAN of an oxide of Bi is typically within about 10% of the measured edge of absorption."]}, "run_times": {"this_property": ["r²SCAN relaxation in a fixed cell, 9 runs (20 atoms, 144 k-points): from 12 s (2 steps) to 30 s (7 steps) on 16 vCPUs (AMD EPYC), summing to 2.8 min.", "r²SCAN single point with band energies, 3 runs (20 atoms, 36 k-points, bands at 58 k-points): 10 s each on 16 vCPUs (AMD EPYC), summing to 30 s.", "Together these used 53 vCPU-minutes."]}}